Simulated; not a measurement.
{"formula": "Ti2Bi", "space_group": "I4/mmm", "property": "orbital make-up of the electronic states", "method": {"name": "r²SCAN, with Löwdin's projections of the states", "program": "our DFT code", "known_error": "In our tests on 61 crystals, our DFT code and VASP agreed within 0.05 eV on a centre and 1 point on a share nine times in ten, but another choice of orbitals often changes a share by 10 to 60% of itself, and typically moves a centre by 0.1 eV, or by 0.3 for an early metal's d and 0.7 for a metal's p."}, "notes": ["Our DFT code projects the states on free atoms' orbitals, made orthogonal by Löwdin's method, and our own script averages over energy, so counts and shares are approximate.", "A shell's centre is the mean energy of the middle 80% of its filled states, over all its element's atoms, and its marks are the means around their 10% and 90% points. Its count includes its share of the bonds, so a formally empty shell has one too.", "Energies are from the Fermi level, and states are counted down to −17 eV. A shell may have gaps between its marks, so its centre is a mean and needn't be a level. Weight in a distant band can pull a mark far out, and the centre too.", "Densities of states are of both spins, and are converged to about 5%, except beside narrow peaks and in dips. Those at the Fermi level are averaged over about 0.1 eV, so beside a steep edge they take in its tail.", "The rest of the states lies in shells that aren't named, such as most elements' outer s, or in no orbital, as between the atoms. Most metals' empty p shells aren't projected on, so their neighbours' counts and shares take in part of that weight.", "These states are calculated without spin–orbit coupling, which would split Bi 6p.", "The remaining notes are on the crystal's structure and ground state.", "r²SCAN can give a metal moments that are too large, or that the real one lacks, and can choose the wrong order."], "caution": "The crystal's structure or ground state is in some doubt; see the notes after the results.", "values": {"filled_shells": {"Ti 3d": {"electrons_per_atom": 2.9, "centre_eV": -1.49, "lower_mark_eV": -3.5, "upper_mark_eV": -0.5}, "Bi 6s": {"electrons_per_atom": 1.7, "centre_eV": -11.54, "lower_mark_eV": -12.1, "upper_mark_eV": -9.2}, "Bi 6p": {"electrons_per_atom": 3.9, "centre_eV": -3.24, "lower_mark_eV": -4.9, "upper_mark_eV": -1.6}}, "states_at_the_fermi_level_per_eV_per_atom": 0.5, "mean_states_per_eV_per_atom_in_ranges_from_the_fermi_level": {"−1.5 to 0 eV": 0.9, "−0.3 to 0 eV": 0.43, "0 to 0.3 eV": 0.76, "0 to 1.5 eV": 0.97}, "shares_at_the_fermi_level_percent": {"Ti 3d": 85, "Bi 6p": 8, "the rest": 6}, "states_at_the_fermi_level_per_eV_per_atom_of_its_element": {"Ti 3d": 0.63, "Bi 6s": 0.007, "Bi 6p": 0.12}}, "structure": {"cell": {"a": 4.326, "c": 13.818}, "sites": [["Ti", "4c", 0, 0.5, 0], ["Ti", "4e", 0, 0, 0.1314], ["Bi", "4e", 0, 0, 0.3507]], "relaxed_in": "r²SCAN", "starting_structure": "a calculated one from the Materials Project"}, "ground_state": {"method": "r²SCAN", "program": "our DFT code", "energy_above_hull_meV_per_atom": 0, "magnetic_order": "antiferromagnetic"}, "notes_on_the_results": {"notes": ["Within 1.5 eV of the Fermi level the density of states, per eV and atom and averaged over about 0.1 eV, is highest (1.89) at −0.90 eV. It stays above half of that from −1.28 to −0.68 eV. Within 1.5 eV of the Fermi level it is lowest (0.23) at −1.45 eV.", "The remaining notes are on the crystal's structure and ground state.", "Learned potentials relaxed some other structures of this formula and put them higher, and DFT didn't calculate them, so one may still be lower."]}, "run_times": {"this_property": ["Our DFT code, r²SCAN single point with density of states (12 atoms, 294 k-points, 1,584-point k-mesh for the density of states, spin-polarised): 2.0 min on 16 vCPUs (Intel Xeon)."]}}